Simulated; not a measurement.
{"formula": "Fe12O13", "space_group": "P1", "property": "refractive index and optical absorption", "method": {"name": "r²SCAN+U by independent particles, moved to HSE06's gap, without excitons, local fields, phonons or spin–orbit coupling", "program": "dft", "known_error": "We have no test on magnets, and in our tests on 54 other crystals with direct gaps over 1.2 eV, it missed the refractive index measured below the gap by 3% on average."}, "notes": ["Those differ slightly, which adds to the error of any difference between the runs, and can by itself fail a check.", "In a magnet one shift for all transitions is crude, and those within an ion's own shell, which colour many such crystals, are missing.", "The onsets share the error of HSE06's gap. In our tests on 44 magnetic insulators of 3d metals, HSE06 missed the measured gap, mostly an edge of absorption, by 0.7 eV on average, and was usually too wide.", "The remaining notes are on the crystal's structure and ground state.", "In our tests on oxides, the gap in r²SCAN with a U missed measured ones by 0.5 eV on average, and was about as often too wide as too narrow.", "r²SCAN+U can choose the wrong magnetic order, or give one to a crystal that really has none.", "With a U, an order of the d orbitals can distort a crystal far more than it really does."], "caution": "The crystal's structure or ground state is in some doubt; see the notes after the results.", "structure": {"cell": {"a": 6.776, "b": 6.827, "c": 6.834, "alpha": 107.2, "beta": 107.36, "gamma": 107.53}, "sites": [["Fe", "1a", 0, 0, 0], ["Fe", "1a", 0.0563, 0.6989, 0.2252], ["Fe", "1a", 0.1455, 0.3839, 0.4502], ["Fe", "1a", 0.2279, 0.0791, 0.6751], ["Fe", "1a", 0.3179, 0.7745, 0.9189], ["Fe", "1a", 0.3955, 0.4783, 0.1472], ["Fe", "1a", 0.4749, 0.164, 0.3726], ["Fe", "1a", 0.5412, 0.8455, 0.5858], ["Fe", "1a", 0.6141, 0.5452, 0.8328], ["Fe", "1a", 0.6907, 0.2227, 0.0649], ["Fe", "1a", 0.847, 0.6369, 0.5278], ["Fe", "1a", 0.9263, 0.3083, 0.7537], ["O", "1a", 0.0454, 0.3387, 0.0867], ["O", "1a", 0.1361, 0.0648, 0.3274], ["O", "1a", 0.1979, 0.7221, 0.5755], ["O", "1a", 0.2834, 0.4331, 0.801], ["O", "1a", 0.343, 0.1141, 0.0407], ["O", "1a", 0.3943, 0.8178, 0.2581], ["O", "1a", 0.4953, 0.4923, 0.4793], ["O", "1a", 0.5582, 0.188, 0.6964], ["O", "1a", 0.6636, 0.9051, 0.9264], ["O", "1a", 0.725, 0.5464, 0.1689], ["O", "1a", 0.8016, 0.2975, 0.4363], ["O", "1a", 0.9145, 0.9682, 0.674], ["O", "1a", 0.9534, 0.671, 0.8847]], "relaxed_in": "r²SCAN+U (U = 2.5 eV on Fe)", "starting_structure": "a calculated one from the Materials Project"}, "values": {"refractive_index_at_long_wavelengths": 2.27, "electronic_permittivity": 5.14, "refractive_index_at_589_nm": 2.52, "refractive_index_at_589_nm_by_polarisation": {"at 67° from a": 2.35, "at 24° from a": 2.59, "at 32° from c": 2.65}, "birefringence_at_long_wavelengths": 0.073, "birefringence_at_589_nm": 0.294, "abbe_number": null, "onset_of_direct_absorption_at_1_per_μm_eV": 1.89, "onset_above_band_gap_eV": 0.02, "onset_of_direct_absorption_at_10_per_μm_eV": 2.38, "direct_absorption_at_589_nm_per_μm": 6.1, "efficiency_of_an_ideal_solar_cell_0.5_μm_thick_by_direct_absorption_percent": 21.8}, "ground_state": {"method": "r²SCAN+U", "program": "dft", "energy_above_hull_meV_per_atom": 31, "magnetic_order": "antiferromagnetic"}, "notes_on_the_results": {"notes": ["Every transition is moved up by 0.49 eV, which makes the least direct gap 1.87 eV, as in HSE06. That is also its band gap.", "The transition across r²SCAN+U's least direct gap is forbidden or nearly so: its Kane energy 2|p|²/m is under 0.01 eV. No transition at that point up to 3.0 eV higher has a mean Kane energy of 1 eV.", "Some polarisation reaches 1 per μm at 1.87 eV, and at 2.16 eV all of them do, a spread of 0.28 eV. The first polarisation lies at 34° from a and the last at 67° from c, 81° apart.", "Up to 9 eV, the mean ε₂, smoothed, has 5 peaks, of which the lowest in energy and the most prominent are 1.3 at 2.3 eV, 3.6 at 4.5 eV, 5.1 at 5.7 eV and 4.7 at 7.1 eV.", "Light of 589 nm lies above the direct gap, so the index there is the real part of a complex one, which we haven't tested and which can change fast with the wavelength. The mean index doesn't rise from 656 nm to 486, where it is 2.53 and 2.32, so it has no Abbe number.", "Sunlight (AM1.5G) offers 17.7 mA/cm² above the band gap of 1.87 eV, of which a film 500 nm thick on a mirror, with no reflection at its front, absorbs 15.1. With only the radiative loss of a perfect absorber with that gap, a film's efficiency would be 21.8%.", "The remaining notes are on the crystal's structure and ground state.", "The crystal's relaxation began in space group R-3 with 25 atoms in the primitive cell, and didn't keep that symmetry.", "The lowest calculated mixture of competing phases rests on the fitted energy of Fe, with which that metal's compounds are usually off by 0.1 eV for each of its atoms, and seldom by over 0.3. Alloys and other metal-rich compounds of Fe are left out in r²SCAN+U, and one of them might lower the mixture."]}, "run_times": {"this_property": ["HSE06 single point with band energies (50 atoms, 16 k-points, bands at 3 k-points, spin-polarised): 4.8 min on 32 vCPUs (AMD EPYC).", "PBEsol+U single point, 2 runs (50 atoms, 8 k-points, spin-polarised): 54 to 72 s each on 4 vCPUs (AMD EPYC).", "PBEsol+U search for the lowest filling of the orbitals (50 atoms, 8 k-points, spin-polarised, light settings): 3.2 min on 16 vCPUs (AMD EPYC).", "HSE06 single point with band energies (50 atoms, 16 k-points, bands at 3 k-points, spin-polarised): 54 min on 32 vCPUs (AMD EPYC).", "r²SCAN+U single point with independent-particle optics (50 atoms, 90 k-points, 244 empty bands, spin-polarised): 89 min on 32 vCPUs (AMD EPYC).", "r²SCAN+U single point with independent-particle optics (50 atoms, 90 k-points, 1 k-point for the optics, 181 empty bands, spin-polarised): 16 min on 16 vCPUs (AMD EPYC).", "Together these used 84 vCPU-hours."]}}